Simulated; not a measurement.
{"material": "amorphous Al₃₈B₃₇Si₂₅ oxynitride with 32% N", "family": "silicate glasses and oxynitrides", "design": {"base": "Si", "second": "Al", "second_percent": 38, "third": "B", "third_percent": 37, "fourth": null, "fourth_percent": 0, "nitrogen": 32}, "nominal_atomic_percent": {"Al": 15.83, "B": 15.41, "N": 18.67, "O": 39.68, "Si": 10.41}, "method": "One cell of this glass, which learned potentials quenched from the melt and DFT then relaxed. One cell's values scatter about the glass's. Springs kept the hot anions from pairing. So fast a quench leaves more disorder than a real glass has, and the composition may really crystallise or unmix. VASP then calculated the cells in r²SCAN+rVV10 at one k-point, without spin. A cell counts as relaxed if no force is over 0.15 eV/Å. A learned potential proposes how the ions follow a strain or a field, and directions in which it slides are pinned. That can leave one cell's modulus a fifth too high. The moduli are Voigt's averages, an upper bound. Neighbours are counted within 1.32 times the cation's usual distance to its three nearest anions, and their means are over the cations. The mean bond length averages each kind of bond's median. The formation energy is from the elements' crystals and molecules, whose runs had their own cutoff and k-meshes, with no correction. The electrons' responses are plain r²SCAN's. The spectrum is of independent electrons on a finer mesh, with the empty bands raised by HSE06's shift. Tauc's line is fitted where α is 30,000 to 200,000 per cm, and no gap is given where it ends well below the cells' lowest transitions. The index is at 633 nm, from ε∞ in a finite field, with that spectrum's dispersion.", "check_against_measurements": {"summary": "Against measurements on dense films and bulk glasses of oxides and oxynitrides, this method's mean error, and its root-mean-square error in a change, were: density 1% low and 5% (45 cases); Young's modulus 18% low and 21% (29 cases); index 1% high and 3% (34 cases); dielectric constant κ 3% low and 37% (76 cases); Tauc gap 13% low and 23% (31 cases, and 1 with no value). Over amorphous materials of all sorts, they were 1% high and 2% for 50 bond lengths, and 1% high and 13% for 53 coordination numbers. No formation energy or thermal conductivity was compared.", "properties": {"density": {"bar": "met", "least_change_taken_as_resolved": "12%"}, "Young's modulus": {"bar": "missed, with an error in a change of 21% (23% among films), against a bar of 11% and 64% for predicting no change", "least_change_taken_as_resolved": "26%"}, "refractive index": {"bar": "missed, with an error in a change of 4.1% among films, against a bar of 3.5% and 19% for predicting no change", "least_change_taken_as_resolved": "7%"}, "dielectric constant κ": {"bar": "missed, with an error in a change of 37% (45% among films), against a bar of 15% and 90% for predicting no change", "least_change_taken_as_resolved": "57%"}, "Tauc gap": {"bar": "missed, with an error in a change of 23%, against a bar of 9% and 39% for predicting no change", "least_change_taken_as_resolved": "26%"}, "mean bond length": {"bar": "missed, with an error in a change of 2.7% among films, against a bar of 2% and 22% for predicting no change", "least_change_taken_as_resolved": "4%"}, "mean coordination number": {"bar": "missed, with an error in a change of 13% (15% among films), against a bar of 10% and 69% for predicting no change", "least_change_taken_as_resolved": "17%"}}}, "caution": "Some of these results are doubtful; see the notes after them.", "atoms_in_the_cell": {"Al": 15, "B": 15, "N": 18, "O": 38, "Si": 10}, "density_g_per_cm3": 2.602, "youngs_modulus_gpa": 128.301, "mean_coordination": 3.725, "mean_bond_length_angstrom": 1.666, "formation_energy_ev_per_atom": -2.247, "static_dielectric_constant": 6.171, "refractive_index": 1.706, "tauc_gap_ev": 5.585, "bulk_modulus_gpa": 96.555, "shear_modulus_gpa": 50.175, "electronic_dielectric_constant": 2.856, "hse06_gap_between_levels_at_gamma_ev": 4.81, "failures": [], "structure_from_the_learned_potential": {"cubic_cell_side_angstrom": 10.326, "positions_angstrom": {"Al": [[10.135, 1.163, 9.319], [9.422, 9.251, 1.62], [6.993, 2.191, 8.091], [0.974, 6.823, 0.235], [4.347, 6.593, 0.486], [7.665, 7.943, 3.502], [4.481, 6.856, 6.369], [7.967, 3.494, 3.025], [0.121, 2.278, 2.202], [8.597, 5.579, 5.412], [0.808, 8.812, 8.132], [5.724, 9.33, 5.321], [1.235, 9.8, 5.275], [0.483, 4.462, 3.864], [2.972, 5.523, 2.36]], "B": [[8.052, 10.089, 9.124], [6.507, 1.644, 2.046], [8.273, 3.296, 0.213], [8.293, 0.999, 0.579], [3.55, 0.84, 4.189], [8.457, 4.297, 8.099], [1.585, 9.291, 0.37], [5.005, 2.616, 3.632], [6.748, 6.006, 7.293], [4.531, 1.296, 9.61], [1.626, 2.101, 4.863], [3.885, 9.225, 10.078], [4.726, 7.288, 3.656], [8.587, 6.671, 0.827], [1.97, 1.845, 7.314]], "N": [[8.436, 0.819, 8.105], [8.925, 10.113, 10.308], [3.725, 7.034, 4.706], [9.821, 0.155, 5.371], [9.212, 2.18, 0.378], [4.832, 8.784, 7.039], [7.019, 0.9, 1.113], [5.893, 8.025, 3.95], [4.701, 8.091, 9.881], [2.192, 0.809, 4.628], [6.295, 2.472, 3.073], [3.977, 10.309, 9.146], [7.642, 3.843, 9.211], [7.536, 3.91, 1.239], [3.91, 1.786, 3.148], [10.148, 4.738, 5.473], [1.432, 2.611, 6.208], [5.851, 5.578, 6.32]], "O": [[1.25, 7.199, 8.785], [1.666, 5.812, 3.548], [8.874, 1.976, 3.473], [8.563, 7.633, 1.841], [3.38, 3.963, 1.947], [2.073, 9.35, 6.998], [2.534, 6.238, 0.753], [3.221, 1.267, 7.122], [3.532, 6.289, 7.727], [7.297, 9.766, 5.975], [6.728, 2.966, 6.571], [1.315, 8.396, 4.253], [4.519, 0.139, 4.858], [6.538, 7.019, 8.143], [8.083, 5.407, 7.288], [5.549, 1.809, 8.899], [9.49, 3.516, 7.755], [10.313, 0.323, 2.491], [1.325, 4.737, 7.851], [1.101, 9.859, 9.537], [4.875, 3.532, 4.687], [1.199, 2.857, 3.789], [1.187, 1.739, 8.412], [0.685, 8.442, 1.031], [8.304, 9.583, 3.193], [8.554, 7.08, 4.67], [2.879, 9.201, 0.731], [6.944, 9.352, 8.977], [7.455, 4.449, 4.521], [9.569, 8.913, 7.461], [1.492, 6.759, 6.19], [1.626, 2.087, 1.3], [4.403, 6.645, 2.384], [9.734, 4.057, 2.576], [4.086, 1.871, 0.435], [9.737, 6.145, 0.348], [7.377, 6.365, 0.293], [5.18, 5.157, 10.301]], "Si": [[9.259, 0.44, 3.803], [3.165, 2.376, 1.698], [2.039, 7.054, 4.679], [8.733, 10.082, 6.636], [0.434, 3.883, 6.743], [6.737, 4.873, 0.109], [5.734, 8.392, 8.535], [1.964, 6.174, 7.626], [3.587, 10.044, 7.492], [6.153, 4.061, 5.543]]}}, "structure_relaxed_by_dft": {"cubic_cell_side_angstrom": 10.291, "positions_angstrom": {"Al": [[10.121, 1.166, 9.312], [9.391, 9.212, 1.627], [6.98, 2.185, 8.047], [0.97, 6.798, 0.241], [4.336, 6.565, 0.486], [7.638, 7.917, 3.496], [4.469, 6.845, 6.354], [7.922, 3.477, 3.008], [0.116, 2.267, 2.17], [8.571, 5.558, 5.391], [0.82, 8.799, 8.126], [5.711, 9.301, 5.31], [1.22, 9.747, 5.269], [0.482, 4.438, 3.831], [2.963, 5.506, 2.349]], "B": [[8.038, 10.051, 9.104], [6.449, 1.62, 2.028], [8.244, 3.293, 0.22], [8.266, 1.003, 0.59], [3.527, 0.818, 4.165], [8.429, 4.281, 8.058], [1.598, 9.281, 0.418], [4.984, 2.587, 3.618], [6.725, 5.987, 7.255], [4.519, 1.301, 9.563], [1.628, 2.086, 4.828], [3.88, 9.209, 10.069], [4.711, 7.267, 3.653], [8.547, 6.641, 0.827], [1.983, 1.838, 7.277]], "N": [[8.411, 0.832, 8.088], [8.913, 10.08, 10.284], [3.701, 7.022, 4.694], [9.787, 0.168, 5.367], [9.185, 2.187, 0.38], [4.822, 8.748, 7.018], [6.985, 0.911, 1.08], [5.875, 8.0, 3.948], [4.685, 8.07, 9.86], [2.179, 0.787, 4.616], [6.272, 2.433, 3.08], [3.963, 10.28, 9.117], [7.612, 3.837, 9.167], [7.489, 3.902, 1.236], [3.887, 1.758, 3.125], [10.115, 4.709, 5.442], [1.448, 2.607, 6.17], [5.823, 5.557, 6.289]], "O": [[1.256, 7.185, 8.765], [1.655, 5.793, 3.53], [8.838, 1.981, 3.465], [8.538, 7.588, 1.861], [3.322, 3.938, 1.935], [2.071, 9.32, 6.972], [2.53, 6.225, 0.75], [3.245, 1.274, 7.091], [3.526, 6.269, 7.709], [7.27, 9.749, 5.968], [6.719, 2.95, 6.519], [1.277, 8.361, 4.223], [4.506, 0.137, 4.853], [6.522, 6.995, 8.112], [8.065, 5.395, 7.245], [5.526, 1.811, 8.828], [9.457, 3.49, 7.719], [10.272, 0.325, 2.488], [1.321, 4.714, 7.834], [1.124, 9.831, 9.536], [4.832, 3.522, 4.661], [1.196, 2.833, 3.744], [1.188, 1.719, 8.368], [0.692, 8.408, 1.053], [8.264, 9.556, 3.189], [8.52, 7.075, 4.683], [2.894, 9.208, 0.789], [6.923, 9.323, 8.957], [7.417, 4.453, 4.484], [9.543, 8.892, 7.458], [1.479, 6.74, 6.177], [1.615, 2.031, 1.258], [4.402, 6.605, 2.375], [9.697, 4.044, 2.543], [4.109, 1.884, 0.433], [9.694, 6.125, 0.328], [7.328, 6.355, 0.296], [5.142, 5.127, 10.237]], "Si": [[9.22, 0.449, 3.802], [3.147, 2.35, 1.677], [2.018, 7.029, 4.661], [8.706, 10.064, 6.632], [0.438, 3.861, 6.715], [6.697, 4.851, 0.096], [5.718, 8.361, 8.52], [1.956, 6.155, 7.611], [3.595, 10.011, 7.454], [6.121, 4.049, 5.506]]}}, "notes_on_the_results": {"known_limit": "Over the 6 cells of amorphous Al₃₈B₃₇Si₂₅ oxynitride with 32% N, 5 of the 91 B atoms have only two neighbours. The learned potential's fast quench often leaves such atoms, so boron's coordination here, and the properties that depend on it, needn't be a real glass's."}, "run_times": ["melt and quench on the learned potential PET-MAD-S 1.6 (with VASP's single points, to correct its pressure), 6 runs (96 to 103 atoms): 3,001 to 18,207 s each on 4 vCPUs (AMD EPYC, Intel Xeon).", "r²SCAN+rVV10 relaxation in VASP, 6 runs (96 to 103 atoms): 155 to 371 s each on 16 vCPUs (AMD EPYC, Intel Xeon).", "r²SCAN response to a field in VASP, 4 runs (96 to 103 atoms): 804 to 1,352 s each on 16 vCPUs (AMD EPYC).", "r²SCAN+rVV10 force constants in VASP, 4 runs (96 to 103 atoms): 439 to 590 s each on 16 vCPUs (AMD EPYC, Intel Xeon).", "r²SCAN+rVV10 elastic constants in VASP, 5 runs (96 to 103 atoms): 489 to 1,345 s each on 16 vCPUs (AMD EPYC, Intel Xeon).", "HSE06 levels in VASP, 4 runs (96 to 103 atoms): 72 to 119 s each on 16 vCPUs (AMD EPYC, Intel Xeon).", "r²SCAN optical spectrum in VASP, 4 runs (96 to 103 atoms): 334 to 413 s each on 16 vCPUs (AMD EPYC, Intel Xeon).", "r²SCAN+rVV10 elastic constants in VASP, with no result: 1,036 s on 16 vCPUs (AMD EPYC)."]}